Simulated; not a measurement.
{"formula": "CoPt3Cu2", "space_group": "Cmmm", "property": "magnetic ground state among collinear orders", "method": {"name": "r²SCAN", "program": "dft", "known_error": "On metals of V to Ni other than oxides and halides in our tests, it told rightly whether a magnet has a net moment or is an antiferromagnet in 82 of 96, made strong magnets' net moments 14% too large on average, and gave moments to 13 of 22 that have no magnetic order. Its competing phases and elements may have used any of our builds. Put on one zero, their energies agreed within 0.13 meV per atom in nine of ten, but about one magnetic run in fifty ended in another state."}, "notes": ["The moments are spins alone, and a site's is that within a sphere whose radius is about 0.4 of its atom's shortest bond.", "A label such as Pt2 counts that element's sites, in the structure's order.", "The values with spin–orbit coupling rest on a further run, with no atom moved and the spins started along c. All the others leave it out.", "r²SCAN puts the magnetic metals Cr, Fe and Co too low in energy beside many of their compounds, so one that has been made can seem unstable, most of all where that element is among its competing phases.", "Plain r²SCAN's moments in the antiferromagnetic metals that we tested were about right where the measured ones are large, but 1 to 2 μB too high where those are about 2 μB or less. Plain r²SCAN also gives moments, small or large, to many metals that have no magnetic order."], "caution": "Some of these results are doubtful; see the notes after them.", "structure": {"cell": {"a": 3.856, "b": 11.589, "c": 7.248}, "sites": [["Co", "4i", 0, 0.1682, 0], ["Pt", "4k", 0, 0, 0.2491], ["Pt", "8n", 0, 0.3334, 0.2473], ["Cu", "2b", 0.5, 0, 0], ["Cu", "2c", 0.5, 0, 0.5], ["Cu", "4j", 0, 0.1674, 0.5]], "relaxed_in": "r²SCAN", "starting_structure": "a calculated one from the Alexandria database"}, "values": {"magnetic_order": "antiferromagnetic", "kind_of_order_is_decided_in_this_method": true, "net_moment_μB_per_formula_unit": 0.0, "site_moments_μB": {"Co": [2.24, -2.24], "Pt2": [0.17, -0.17]}, "with_spin_orbit": {"sizes_of_spin_moments_μB": {"Co": 2.23, "Pt": {"from": 0.0, "to": 0.16}}}, "without_it_on_the_same_k_points": {"sizes_of_spin_moments_μB": {"Co": 2.24, "Pt": {"from": 0.0, "to": 0.17}}}, "list_of_orders": [{"order": "the ground state's order (spins opposed in none of the Co–Co pairs at 2.65 Å, all at 4.00 Å and all at 7.19 Å)", "energy_meV_per_magnetic_atom": -1.9}, {"order": "parallel spins", "energy_meV_per_magnetic_atom": 0}, {"order": "spins opposed in none of the Co–Co pairs at 2.65 Å, none at 4.00 Å and all at 7.19 Å", "energy_meV_per_magnetic_atom": 8.3}, {"order": "spins opposed in none of the Co–Co pairs at 2.65 Å, all at 4.00 Å and none at 7.19 Å", "energy_meV_per_magnetic_atom": 10.0}, {"order": "spins opposed in all of the Co–Co pairs at 2.65 Å, none at 4.00 Å and none at 7.19 Å", "energy_meV_per_magnetic_atom": 72}]}, "ground_state": {"method": "r²SCAN", "program": "dft", "energy_above_hull_meV_per_atom": 15}, "notes_on_the_results": {"notes": ["By their coarse meshes of k-points, the list's energies can be several meV off.", "Spins are parallel out to 3.86 Å, and opposed in all of the Co–Co pairs at 3.90 Å and in all at 5.48 Å.", "This is the lowest state found from 14 collinear starts. The list's distances and energies, per Co, are from rougher runs with fewer k-points, on the structure relaxed from parallel spins. With the two compared states relaxed and with the full k-points, this state lies 10.3 meV per Co below parallel spins. The list leaves out further states, from +48 up."]}}